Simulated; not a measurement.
{"formula": "AgIrTe2", "space_group": "R-3m", "property": "effective masses", "method": {"name": "r²SCAN+rVV10 without spin–orbit coupling or phonons, as the bare bands' conductivity masses, averaged over each edge's carriers at 300 K", "program": "The DFT code and BoltzTraP2 26.3.1", "known_error": "In our tests against HSE06 with spin–orbit coupling, r²SCAN's mean masses were 8% off for the electrons of 12 semiconductors and 13% off for the holes of nine, which were mostly too light."}, "notes": ["A carrier's mass is the harmonic mean over directions.", "The distance to the next band is the least at one k-point, among the states within 0.1 eV of the edge.", "Spin–orbit coupling on its heavy atoms can change the masses markedly.", "Coordinates of k are in the reciprocal axes of the conventional cell.", "The remaining notes are on the crystal's structure and ground state.", "r²SCAN+rVV10 puts Cu's and Ag's filled d levels too high, so such a compound's gap is typically 0.6 to 1.1 eV too narrow, and can close.", "With spin–orbit coupling a gap in r²SCAN+rVV10 is usually too narrow, so it needn't be nearer the real one than the gap without."], "structure": {"cell": {"a": 3.979, "c": 23.842}, "sites": [["Ag", "3a", 0, 0, 0], ["Ir", "3b", 0, 0, 0.5], ["Te", "6c", 0, 0, 0.1111]], "relaxed_in": "r²SCAN+rVV10", "starting_structure": "a calculated one from the Alexandria database"}, "values": {"electron_mass_mₑ": 0.26, "electron_masses_by_direction_mₑ": {"in the ab plane": 0.27, "along c": 0.23}, "electron_density_of_states_mass_mₑ": 0.85, "effective_density_of_conduction_states_at_300_K_per_cm3": 2e+19, "conduction_bottom_at": "near k = (0, 0.31, 0.85)", "distance_to_the_next_conduction_band_eV": 2.25, "hole_mass_mₑ": 1.3, "hole_masses_by_direction_mₑ": {"in the ab plane": 1.5, "along c": 1.1}, "hole_density_of_states_mass_mₑ": 3.5, "effective_density_of_valence_states_at_300_K_per_cm3": 1.6e+20, "valence_top_at": "near k = (0.06, 0, 1.38)", "distance_to_the_next_valence_band_eV": 0.0}, "ground_state": {"method": "r²SCAN+rVV10", "program": "dft", "energy_above_hull_meV_per_atom": 154, "magnetic_order": "none"}, "notes_on_the_results": {"notes": ["The valence band comes within 0.02 eV of its top at the zone-boundary point k = (0, 0, 1.5) too."]}, "run_times": {"this_property": ["r²SCAN+rVV10 single point with band energies, 7 runs (4 atoms, 256 k-points): from 8 s (bands at 2 k-points) to 25 s (bands at 244 k-points) on 4 vCPUs (Intel Xeon), summing to 1.9 min.", "BoltzTraP2, band interpolation and Boltzmann transport (4 atoms, 3 bands, 773 irreducible k-points): 38 s on 4 vCPUs (AMD EPYC).", "Together these used 10 vCPU-minutes."]}}